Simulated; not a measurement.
{"step": "Si3H8* + Cl* → SiH3SiH2SiH2* + HCl*", "covered_by": "Cl*, 10 in the cell, or 8.1 a nm²", "face": "tetragonal MoSi₂(112)", "about": "Part of a network of reactions for the thermal atomic layer deposition of MoSi2 on itself. The slab was cut from the crystal at rev-vdW-DF2's lattice (a = 3.215, c = 7.867 Å), and is 8.3 Å thick, with its lowest 57% of atoms held and Si outermost. In rev-vdW-DF2 it had the lowest surface energy of 19 endings of 9 low-index faces that aren't polar, each in its smallest cell, at chemical potentials midway between those of the film's equilibria with its two neighbouring solids. In rev-vdW-DF2's tests of this slab with Cl, CO and an adatom, a finer k-mesh than the energies' moved an energy of adsorption by up to 0.02 eV (1.8%), a wider cell (where the site was the same) by 0.03 eV (2.3%), and more held layers by 0.09 eV (7.4%), where the percentages are of those energies' mean size. Its outer atoms shift off their symmetric places, in patterns that lie within 0.02 eV a cell of one another. The film is taken to be this form of the crystal, though it may grow in another, or be amorphous.", "method": "Plane-wave PAW DFT in our DFT code. rev-vdW-DF2 made the structures and vibrations, from starts that learned potentials proposed, and r²SCAN+rVV10, optB88-vdW and RPBE are single points on those structures. optB88-vdW is close kin to rev-vdW-DF2, so their agreement shows little. RPBE has no dispersion, so it binds large fragments too weakly, to the slab and to each other. A star marks what is adsorbed. Energies are electronic, with no zero-point energy unless they say so. PET-MAD ran with D3 dispersion. The slab is Mo24Si60, with its lowest 48 atoms held, in a cell of 1.24 nm² by 27.5 Å, with a dipole correction. Its k-mesh is 2×2 shifted for structures and 3×3 for energies, which are extrapolated from a Gaussian smearing of 0.2 eV. Each energy had a search for lower electronic states. rev-vdW-DF2's also tested for a magnet, and the other methods have spin only where it found one. In a bond or a structure the slab's atoms are marked (s) and the layer's (l), and z is from the slab's highest atom under the layer alone. Atoms count as bonded within 1.22 times the sum of their covalent radii plus 0.1 Å, and hollows of different stacking aren't told apart. Wavenumbers are with the slab held still, so by the reduced mass the stretch of a bond to one of its atoms is too low, by up to about half where that atom is much the lighter. The layer is held still too, so the stretch of a heavy atom's bond to one of its light atoms can be several times too low. The layer's copies are spectators, and whatever the equation names is added to them. Every structure has that same count, which stay whole on the slab but are arranged anew, and its energy is taken against the layer alone, as its own search arranged it, which needn't be the lowest way. What is added can squeeze the spectators into the rest of a small cell, which can cost more than on a wide face at this coverage. Only a metal atom that is added, bare or in a complex, may bond to spectators, and not if one of its ligands is their like. Any other bond to one counts as another species, and so as another step. Whether such a layer would form, or last at a process's temperature, isn't tested here. Each reactant and product is at its lowest found, in a cell of its own with the whole layer. But Si3H8* was sought by landing the free molecule, so a lower form may lie behind a barrier. A path may pass through such a form, and the values still count from the given one.", "the_layer_alone_in_rev-vdW-DF2": {"copies_by_their_bonds": {"Cl to 1 Si": 7, "Cl to 1 Mo and 1 Si": 3}, "it_rebuilds_the_face": "It moves atoms of the slab by up to about 1.3 Å."}, "search": "The learned potential PET-MAD began 18 scans and 40 guesses with the bonds half made, tried tops in 112 further arrangements of the spectators, and refined the lowest. DFT tried 2 of its lowest paths, and a lower one may exist. Moves between sites, of the spectators too, are taken to be faster than the step.", "known_errors": ["Against 15 barriers of small molecules on Ru, Rh, Ir and NiAl, derived from measurements (three are those of functionals that match molecular beams, one of them RPBE), the mean absolute error was 0.41 eV (46% of the mean size) in rev-vdW-DF2, 0.50 (55%) in r²SCAN+rVV10, 0.35 (39%) in optB88-vdW and 0.16 (18%) in RPBE. On average rev-vdW-DF2 put the 7 from the gas 0.56 eV (77%) too low, the 5 splittings on the surface 0.29 eV (31%) too low and the 3 recombinations 0.28 eV (22%) too high. In rev-vdW-DF2, 29 differences between them of over 0.2 eV (0.87 on average) were 58% off, and 86% had the right sign. So rev-vdW-DF2 missed our pass mark (0.2 eV and 25%, with differences under 50% off and 85% right in sign). RPBE met it. Trends between faces are barely tested. No measured case had a halogen, a precursor or a large ligand, or was on Mo or a silicide.", "That check is of clean faces. Among spectators only two values were checked, water's binding among O on Ru and CO's barrier to burning among O on Rh (with 0.44 of a layer, against the measured 0.5), and the mean absolute error was 0.18 eV (20% of the mean size) in rev-vdW-DF2, 0.33 (37%) in r²SCAN+rVV10, 0.18 (21%) in optB88-vdW and 0.27 (30%) in RPBE. These are too few for a pass.", "A lower arrangement may exist. A fragment that is no step's reactant has seldom had such a start.", "Of 161 random states and tops on covered faces, a search twice as long from another seed found one lower by over 0.1 eV for 29 (18%), by 1.12 eV at most, and only a higher one for 25. It found one for 1 of the 2 that had none.", "In 14 random cases with no spin in the narrower cells, VASP's r²SCAN+rVV10 gave the saddles' heights over their two ends within 0.008 eV of this program's on average (1.0% of their mean size), and 0.04 eV at worst."], "outcome": "The top is a saddle that was converged on DFT's forces, with a negative curvature along its mode. DFT relaxations from its two sides gave the structures before and after it. Those could stop at 0.05 eV/Å, so either may be a shelf and no true minimum.", "top_above_the_reactants_eV": {"covered": {"rev-vdW-DF2": 2.01, "r²SCAN+rVV10": 2.05, "optB88-vdW": 2.25, "RPBE": 2.63, "range": "0.62 eV, 28% of their mean size (0.24 eV without RPBE)"}, "clean": {"rev-vdW-DF2": 1.4, "r²SCAN+rVV10": 1.47, "optB88-vdW": 1.51, "RPBE": 1.67}}, "top_above_the_products_eV": {"covered": {"r²SCAN+rVV10": 1.32, "optB88-vdW": 1.53, "RPBE": 2.0}, "clean": {"rev-vdW-DF2": 0.81, "r²SCAN+rVV10": 0.86, "optB88-vdW": 0.86, "RPBE": 1.07}}, "reaction_energy_eV": {"covered": {"r²SCAN+rVV10": 0.72, "optB88-vdW": 0.72, "signs": "agree"}, "clean": {"rev-vdW-DF2": 0.59, "r²SCAN+rVV10": 0.61, "optB88-vdW": 0.65, "RPBE": 0.6}}, "rise_of_the_top_from_the_clean_face_eV": {"rev-vdW-DF2": 1.9, "r²SCAN+rVV10": 1.88, "optB88-vdW": 1.99, "RPBE": 2.89, "range": "1.01 eV, 47% of their mean size (0.11 eV without RPBE)", "signs": "agree"}, "rates": {"about": "By transition-state theory, at kT/h over the highest in free energy of the top and the two sides, with no tunnelling, diffusion or count of equivalent paths. Where two fragments meet, a constant is per site, and is to be multiplied by both coverages. The adsorbate's atoms vibrate harmonically on a rigid slab, with imaginary modes and those under 50 cm⁻¹ raised to that, which understates the entropy of what is loosely bound. They leave out the layer's own vibrations and the entropy of its arrangements.", "°C": [200, 300, 400], "forward": {"rev-vdW-DF2_zero_point_change_to_the_top_eV": -0.11, "rev-vdW-DF2_prefactor_over_the_top_at_300_°C_per_s": "2.0e+12", "log10_rate_constant_per_s": {"rev-vdW-DF2": [-8.0, -4.4, -1.9], "r²SCAN+rVV10": [-8.4, -4.8, -2.2], "optB88-vdW": [-10.6, -6.5, -3.7], "RPBE": [-14.7, -9.9, -6.6], "range": [6.7, 5.5, 4.7], "range_without_RPBE": [2.6, 2.1, 1.8]}}, "backward": {"rev-vdW-DF2_zero_point_change_to_the_top_eV": -0.08, "rev-vdW-DF2_prefactor_over_the_top_at_300_°C_per_s": "1.9e+11", "log10_rate_constant_per_s": {"rev-vdW-DF2": [-2.4, 0.0, 1.6], "r²SCAN+rVV10": [-1.9, 0.4, 2.0], "optB88-vdW": [-4.1, -1.4, 0.5], "RPBE": [-9.1, -5.5, -3.1], "range": [7.2, 5.9, 5.1], "range_without_RPBE": [2.2, 1.8, 1.5]}}}, "in_rev-vdW-DF2": {"apart": {"Si3H8*": "it lies clear of the slab", "Cl*": "Cl to 1 Si", "HCl*": "it lies clear of the slab", "SiH3SiH2SiH2*": "Si to 1 Si"}, "along_the_path": {"before": {"eV_against_the_top_on_the_structures_mesh": -0.79, "parting_Si8–H9_Å": 1.57, "forming_H9–Cl12_Å": 2.97, "bonded": "H to 1 Si; Cl to 1 Si"}, "top": {"eV_against_the_top_on_the_structures_mesh": 0.0, "parting_Si8–H9_Å": 1.8, "forming_H9–Cl12_Å": 1.69, "bonded": "Si to 1 Si; Cl to 1 Si"}, "after": {"eV_against_the_top_on_the_structures_mesh": -1.04, "parting_Si8–H9_Å": 3.96, "forming_H9–Cl12_Å": 1.3, "bonded": "Si to 1 Si"}}, "at_the_top": {"bonds_to_the_slab_Å": {"Si8–Si(s)": [2.64], "Cl12–Si(s)": [2.43]}, "own_bonds_Å": {"Si1–H2": 1.49, "Si1–H3": 1.49, "Si1–H4": 1.49, "Si1–Si5": 2.35, "Si5–H6": 1.5, "Si5–H7": 1.49, "Si5–Si8": 2.37, "Si8–H9": 1.8, "Si8–H10": 1.48, "Si8–H11": 1.5, "H9–Cl12": 1.69}, "bader_charge_e": -0.24, "bader_charges_e": {"Si1": 2.02, "Si5": 1.33, "Si8": 1.4, "Cl12": -0.49}, "work_function_eV": {"the_layer_alone": 5.7, "with_it": 5.02}, "wavenumbers_cm-1": "797i 39 56 75 88 114 124 139 150 158 200 228 332 378 392 440 470 496 537 629 654 671 711 841 888 901 913 918 1003 2130 2137 2148 2157 2163 2195 2209", "to_the_nearest_spectators_Å": ["H10–Cl(l) 2.64", "H11–Cl(l) 2.79", "H2–Cl(l) 3.02"], "structure_Å": "Si1 0.00 0.00 4.04; H2 -0.50 -0.77 2.87; H3 -1.11 0.82 4.61; H4 0.49 -0.95 5.09; Si5 1.73 1.46 3.42; H6 2.21 2.20 4.63; H7 2.91 0.75 2.83; Si8 0.92 3.17 2.00; H9 2.37 3.19 0.93; H10 1.25 4.49 2.60; H11 -0.56 3.09 1.80; Cl12 4.01 3.45 1.23; Si(s) 1.21 3.41 -0.61; Si(s) 4.78 4.03 -1.00; Cl(l) 1.06 6.85 1.43; Cl(l) -2.86 3.75 0.37; Cl(l) -2.16 -2.88 1.49"}}, "notes_on_the_results": {"doubts": ["Si3H8*, with the layer, moves an atom of the slab by about 1.36 Å, so it doesn't simply lie on the face as that was cut.", "Cl*, with the layer, moves an atom of the slab by about 1.34 Å, so it doesn't simply lie on the face as that was cut.", "HCl*, with the layer, moves an atom of the slab by about 1.78 Å, so it doesn't simply lie on the face as that was cut.", "SiH3SiH2SiH2*, with the layer, moves an atom of the slab by about 1.34 Å, so it doesn't simply lie on the face as that was cut.", "The top, with the layer, moves an atom of the slab by about 0.97 Å, so it doesn't simply lie on the face as that was cut."]}, "run_times": ["a search for a fragment's layers with the learned potential PET-MAD (102 atoms): 1,778 s on 16 vCPUs (AMD EPYC).", "anneals by molecular dynamics, and relaxations with a learned potential, and not DFT (94 atoms): 93 s on one shared H100.", "relaxations with a learned potential, and not DFT (94 atoms): 1 s on one shared H100.", "rev-vdW-DF2 relaxation of a slab in our DFT code, 5 runs (94 atoms): 45 to 88 s each on 16 vCPUs (AMD EPYC, Intel Xeon).", "rev-vdW-DF2 single point on a slab in our DFT code, with a search for lower electronic states, 4 runs (94 to 106 atoms): 84 to 444 s each on 16 vCPUs (AMD EPYC, Intel Xeon).", "a search for a fragment's poses with the learned potential PET-MAD (95 atoms): 628 s on 16 vCPUs (AMD EPYC).", "a search for a step's saddles with the learned potential PET-MAD, 2 runs (96 to 106 atoms): 2,244 to 4,412 s each on 16 vCPUs (AMD EPYC).", "a search for a fragment's poses among spectators with the learned potential PET-MAD (105 atoms): 657 s on 16 vCPUs (AMD EPYC).", "rev-vdW-DF2 search for a saddle and its ends in our DFT code, with the learned potential PET-MAD choosing the steps (106 atoms): 597 s on 16 vCPUs (AMD EPYC).", "r²SCAN+rVV10 single point on a slab in our DFT code, with a search for lower electronic states, 2 runs (94 to 106 atoms): 116 to 399 s each on 16 vCPUs (AMD EPYC, Intel Xeon).", "optB88-vdW single point on a slab in our DFT code, with a search for lower electronic states, 2 runs (94 to 106 atoms): 60 to 120 s each on 16 vCPUs (Intel Xeon).", "RPBE single point on a slab in our DFT code, with a search for lower electronic states, 2 runs (94 to 106 atoms): 41 to 56 s each on 16 vCPUs (AMD EPYC, Intel Xeon).", "rev-vdW-DF2 force constants of an adsorbate by finite differences in our DFT code, 2 runs (106 atoms): 668 to 1,588 s each on 16 vCPUs (Intel Xeon)."]}